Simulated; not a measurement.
{"formula": "Sr4Pt3Cu", "space_group": "Pmm2", "property": "orbital make-up of the electronic states", "method": {"name": "r²SCAN, with Löwdin's projections of the states", "program": "our DFT code", "known_error": "In our tests on 61 crystals, our DFT code and VASP agreed within 0.05 eV on a centre and 1 point on a share nine times in ten, but another choice of orbitals often changes a share by 10 to 60% of itself, and typically moves a centre by 0.1 eV, or by 0.3 for an early metal's d and 0.7 for a metal's p."}, "notes": ["Our DFT code projects the states on free atoms' orbitals, made orthogonal by Löwdin's method, and our own script averages over energy, so counts and shares are approximate.", "A shell's centre is the mean energy of the middle 80% of its filled states, over all its element's atoms, and its marks are the means around their 10% and 90% points. Its count includes its share of the bonds, so a formally empty shell has one too.", "Energies are from the Fermi level, and states are counted down to −12 eV. A shell may have gaps between its marks, so its centre is a mean and needn't be a level. Weight in a distant band can pull a mark far out, and the centre too.", "Densities of states are of both spins, and are converged to about 5%, except beside narrow peaks and in dips. Those at the Fermi level are averaged over about 0.1 eV, so beside a steep edge they take in its tail.", "The empty d shell of Sr is projected on for the shares, and not for the counts.", "The d shell of Sr is wide enough to take in part of the neighbours' states, so its weight at the Fermi level can be too high.", "These states are calculated without spin–orbit coupling, which would split Pt 5d."], "caution": "Some of these results are doubtful; see the notes after them.", "values": {"filled_shells": {"Pt 5d": {"electrons_per_atom": 9.5, "centre_eV": -2.64, "lower_mark_eV": -3.7, "upper_mark_eV": -1.4}, "Cu 3d": {"electrons_per_atom": 9.9, "centre_eV": -2.8, "lower_mark_eV": -3.7, "upper_mark_eV": -1.9}}, "states_at_the_fermi_level_per_eV_per_atom": 0.28, "mean_states_per_eV_per_atom_in_ranges_from_the_fermi_level": {"−1.5 to 0 eV": 0.56, "−0.3 to 0 eV": 0.26, "0 to 0.3 eV": 0.34, "0 to 1.5 eV": 0.51}, "shares_at_the_fermi_level_percent": {"Sr 4d": 43, "Pt 5d": 12, "Cu 3d": 2, "the rest": 43}, "states_at_the_fermi_level_per_eV_per_atom_of_its_element": {"Sr 4d": 0.24, "Pt 5d": 0.091, "Cu 3d": 0.04}}, "structure": {"cell": {"a": 4.283, "b": 4.439, "c": 11.25}, "sites": [["Sr", "1a", 0, 0, 0], ["Sr", "1b", 0, 0.5, 0.2889], ["Sr", "1c", 0.5, 0, 0.5022], ["Sr", "1d", 0.5, 0.5, 0.7744], ["Pt", "1a", 0, 0, 0.7183], ["Pt", "1b", 0, 0.5, 0.5662], ["Pt", "1c", 0.5, 0, 0.2006], ["Cu", "1d", 0.5, 0.5, 0.0886]], "relaxed_in": "r²SCAN", "starting_structure": "a calculated one from the Alexandria database"}, "ground_state": {"method": "r²SCAN", "program": "our DFT code", "energy_above_hull_meV_per_atom": 16, "magnetic_order": "none"}, "notes_on_the_results": {"notes": ["Within 1.5 eV of the Fermi level the density of states, per eV and atom and averaged over about 0.1 eV, is highest (1.26) at −1.25 eV. Within 1.5 eV of the Fermi level it is lowest (0.095) at −0.55 eV.", "The rest of the states lies in shells that aren't named, such as most elements' outer s, or in no orbital, as between the atoms. At the Fermi level it is so large that the named shells are a poor description. Most metals' empty p shells aren't projected on, so their neighbours' counts and shares take in part of that weight."]}, "run_times": {"this_property": ["Our DFT code, r²SCAN single point with density of states, 2 runs (8 atoms, 256 k-points, 1,350-point k-mesh for the density of states): 53 to 60 s each on 16 vCPUs (AMD EPYC).", "Of these, the runs added for the analysis of the shells (methods run: r²SCAN) used 14 vCPU-minutes.", "Of these, the runs added for the analysis of the Fermi level (methods run: r²SCAN) used 16 vCPU-minutes.", "A calculation may also rest on runs that weren't added for it."]}}